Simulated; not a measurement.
{"series": "Ions by the loss of H from SnH2X, in the gas", "what_changes": "the ligand X", "about": "These values are gathered from the members' own records, and the series may have further members that aren't given here. A pair of members is compared in the methods that have both. The methods disagree on it if two put it in opposite orders, each by more than any stated margin, and it's otherwise too close to tell if one is within that margin. Signs are counted likewise. A percentage is null where the mean size is within the margin. Agreement between methods doesn't show that they're right.", "quantities": [{"quantity": "the threshold at 0 K of dissociative attachment, with the electron on what is lost, in eV", "methods_and_checks": ["A threshold is the least energy that an electron has to bring for the parts at rest, with no barrier or resonance calculated, and a negative one means that the step gives out energy. Single points in PySCF, in a triple-zeta basis with diffuse functions (quadruple zeta for CCSD(T)), on ωB97X-D3(BJ) structures, with a shared spin–orbit shift and, unless the value is vertical, zero-point energy. A member may never have been made. Each ion has the lowest form that any start reached. Other isomers weren't searched for, and may lie lower. Thresholds of attachment aren't checked against measurements."], "members": [{"member": "e⁻ + SnH3 → SnH2 + H⁻ (X = H)", "ωB97M-V": 1.27, "PBE0-D3(BJ)": 1.45, "r²SCAN-D4": 1.48, "B2GP-PLYP-D3(BJ)": 1.43, "CCSD(T)": 1.29}, {"member": "e⁻ + SnH2Me → SnHMe + H⁻ (X = Me)", "ωB97M-V": 1.24, "PBE0-D3(BJ)": 1.41, "r²SCAN-D4": 1.43, "B2GP-PLYP-D3(BJ)": 1.39, "CCSD(T)": 1.26}, {"member": "e⁻ + SnH2Et → SnHEt + H⁻ (X = Et)", "ωB97M-V": 1.26, "PBE0-D3(BJ)": 1.43, "r²SCAN-D4": 1.46, "B2GP-PLYP-D3(BJ)": 1.41, "CCSD(T)": 1.28}, {"member": "e⁻ + SnH2(iPr) → SnH(iPr) + H⁻ (X = iPr, isopropyl)", "ωB97M-V": 1.28, "PBE0-D3(BJ)": 1.44, "r²SCAN-D4": 1.47, "B2GP-PLYP-D3(BJ)": 1.41, "CCSD(T)": 1.29}, {"member": "e⁻ + SnH2(tBu) → SnH(tBu) + H⁻ (X = tBu, tert-butyl)", "ωB97M-V": 1.3, "PBE0-D3(BJ)": 1.46, "r²SCAN-D4": 1.5, "B2GP-PLYP-D3(BJ)": 1.43, "CCSD(T)": 1.31}, {"member": "e⁻ + SnH2(CF3) → SnH(CF3) + H⁻ (X = CF3, trifluoromethyl)", "ωB97M-V": 1.13, "PBE0-D3(BJ)": 1.31, "r²SCAN-D4": 1.33, "B2GP-PLYP-D3(BJ)": 1.27, "CCSD(T)": 1.14}, {"member": "e⁻ + SnH2(vinyl) → SnH(vinyl) + H⁻ (X = vinyl, vinyl)", "ωB97M-V": 1.17, "PBE0-D3(BJ)": 1.34, "r²SCAN-D4": 1.36, "B2GP-PLYP-D3(BJ)": 1.3, "CCSD(T)": 1.18}, {"member": "e⁻ + SnH2Ph → SnHPh + H⁻ (X = Ph)", "ωB97M-V": 1.16, "PBE0-D3(BJ)": 1.32, "r²SCAN-D4": 1.34, "B2GP-PLYP-D3(BJ)": 1.27, "CCSD(T)": 1.17}, {"member": "e⁻ + SnH2(SiH3) → SnH(SiH3) + H⁻ (X = SiH3, silyl)", "ωB97M-V": 1.38, "PBE0-D3(BJ)": 1.54, "r²SCAN-D4": 1.57, "B2GP-PLYP-D3(BJ)": 1.54, "CCSD(T)": 1.41}, {"member": "e⁻ + SnH2F → SnHF + H⁻ (X = F)", "ωB97M-V": 0.77, "PBE0-D3(BJ)": 0.95, "r²SCAN-D4": 0.97, "B2GP-PLYP-D3(BJ)": 0.91, "CCSD(T)": 0.77}, {"member": "e⁻ + SnH2Cl → SnHCl + H⁻ (X = Cl)", "ωB97M-V": 0.83, "PBE0-D3(BJ)": 0.99, "r²SCAN-D4": 1.01, "B2GP-PLYP-D3(BJ)": 0.96, "CCSD(T)": 0.83}, {"member": "e⁻ + SnH2Br → SnHBr + H⁻ (X = Br)", "ωB97M-V": 0.85, "PBE0-D3(BJ)": 1.0, "r²SCAN-D4": 1.01, "B2GP-PLYP-D3(BJ)": 0.96, "CCSD(T)": 0.84}, {"member": "e⁻ + SnH2I → SnHI + H⁻ (X = I)", "ωB97M-V": 0.88, "PBE0-D3(BJ)": 1.02, "r²SCAN-D4": 1.03, "B2GP-PLYP-D3(BJ)": 0.98, "CCSD(T)": 0.87}, {"member": "e⁻ + SnH2(NH2) → SnH(NH2) + H⁻ (X = NH2, amido)", "ωB97M-V": 0.73, "PBE0-D3(BJ)": 0.91, "r²SCAN-D4": 0.91, "B2GP-PLYP-D3(BJ)": 0.85, "CCSD(T)": 0.72}, {"member": "e⁻ + SnH2(NMe2) → SnH(NMe2) + H⁻ (X = NMe2, dimethylamido)", "ωB97M-V": 0.73, "PBE0-D3(BJ)": 0.91, "r²SCAN-D4": 0.91, "B2GP-PLYP-D3(BJ)": 0.84, "CCSD(T)": 0.69}, {"member": "e⁻ + SnH2(OH) → SnH(OH) + H⁻ (X = OH, hydroxo)", "ωB97M-V": 0.74, "PBE0-D3(BJ)": 0.92, "r²SCAN-D4": 0.93, "B2GP-PLYP-D3(BJ)": 0.88, "CCSD(T)": 0.75}, {"member": "e⁻ + SnH2(OMe) → SnH(OMe) + H⁻ (X = OMe, methoxo)", "ωB97M-V": 0.73, "PBE0-D3(BJ)": 0.9, "r²SCAN-D4": 0.91, "B2GP-PLYP-D3(BJ)": 0.85, "CCSD(T)": 0.73}], "agreement": {"margin": 0.05, "all methods": {"on_each_member's_sign": {"agree": 17, "disagree": 0}, "on_each_pair's_order": {"agree": 108, "disagree": 0, "too_close_to_tell": 28}}, "PBE0-D3(BJ) against ωB97M-V": {"on_each_member's_sign": {"agree": 17, "disagree": 0}, "on_each_pair's_order": {"agree": 108, "disagree": 0, "too_close_to_tell": 28}, "mean_difference": 0.168, "mean_absolute_difference_as_percent_of_the_mean_size": 16.3, "mean_absolute_difference_in_changes_between_members_as_percent_of_their_mean_size": 4.7}, "r²SCAN-D4 against ωB97M-V": {"on_each_member's_sign": {"agree": 17, "disagree": 0}, "on_each_pair's_order": {"agree": 109, "disagree": 0, "too_close_to_tell": 27}, "mean_difference": 0.186, "mean_absolute_difference_as_percent_of_the_mean_size": 18.2, "mean_absolute_difference_in_changes_between_members_as_percent_of_their_mean_size": 5.8}, "B2GP-PLYP-D3(BJ) against ωB97M-V": {"on_each_member's_sign": {"agree": 17, "disagree": 0}, "on_each_pair's_order": {"agree": 108, "disagree": 0, "too_close_to_tell": 28}, "mean_difference": 0.131, "mean_absolute_difference_as_percent_of_the_mean_size": 12.8, "mean_absolute_difference_in_changes_between_members_as_percent_of_their_mean_size": 7.4}, "CCSD(T) against ωB97M-V": {"on_each_member's_sign": {"agree": 17, "disagree": 0}, "on_each_pair's_order": {"agree": 110, "disagree": 0, "too_close_to_tell": 26}, "mean_difference": 0.00471, "mean_absolute_difference_as_percent_of_the_mean_size": 1.3, "mean_absolute_difference_in_changes_between_members_as_percent_of_their_mean_size": 6.2}}}, {"quantity": "the threshold at 0 K of dissociative ionisation, in eV", "methods_and_checks": ["A threshold is the least energy that an electron has to bring for the parts at rest, with no barrier or resonance calculated, and a negative one means that the step gives out energy. Single points in PySCF, in a triple-zeta basis with diffuse functions (quadruple zeta for CCSD(T)), on ωB97X-D3(BJ) structures, with a shared spin–orbit shift and, unless the value is vertical, zero-point energy. A member may never have been made. Each ion has the lowest form that any start reached. Other isomers weren't searched for, and may lie lower. The check that follows covers only the members that are marked as within it. On 16 measured thresholds of dissociative ionisation (of halomethanes, three hydrides and three carbonyls), ωB97M-V is off by a mean of 0.25 eV (2.1%), which passes the limit of 3% that was set beforehand, as do its trends."], "members": [{"member": "e⁻ + SnH3 → SnH2⁺ (as loosely held pieces) + H + 2 e⁻ (X = H)", "note": "SnH2⁺ has 2 stretched or broken Sn–H bonds (2.47 Å) and 1 new H–H contact at a bonding distance (0.76 Å). Without the long bonds, its pieces are Sn (Hirshfeld charge +0.86) and H2 (Hirshfeld charge +0.14). So this value isn't comparable with an intact ion's.", "ωB97M-V": 9.75, "PBE0-D3(BJ)": 9.78, "r²SCAN-D4": 9.97, "B2GP-PLYP-D3(BJ)": 9.56, "CCSD(T)": 9.76}, {"member": "e⁻ + SnH2Me → SnHMe⁺ (rearranged) + H + 2 e⁻ (X = Me)", "note": "SnHMe⁺ has 1 stretched or broken Sn–H bond (2.51 Å) and 1 new C–H contact at a bonding distance (1.10 Å). So this value isn't comparable with an intact ion's.", "ωB97M-V": 9.14, "PBE0-D3(BJ)": 9.15, "r²SCAN-D4": 9.33, "B2GP-PLYP-D3(BJ)": 9.0, "CCSD(T)": 9.2}, {"member": "e⁻ + SnH2Et → SnHEt⁺ + H + 2 e⁻ (X = Et)", "ωB97M-V": 9.87, "PBE0-D3(BJ)": 9.77, "r²SCAN-D4": 9.86, "B2GP-PLYP-D3(BJ)": 9.76, "CCSD(T)": 9.95}, {"member": "e⁻ + SnH2(iPr) → SnH(iPr)⁺ + H + 2 e⁻ (X = iPr, isopropyl)", "ωB97M-V": 9.63, "PBE0-D3(BJ)": 9.49, "r²SCAN-D4": 9.55, "B2GP-PLYP-D3(BJ)": 9.5, "CCSD(T)": 9.72}, {"member": "e⁻ + SnH2(tBu) → SnH(tBu)⁺ + H + 2 e⁻ (X = tBu, tert-butyl)", "ωB97M-V": 9.45, "PBE0-D3(BJ)": 9.29, "r²SCAN-D4": 9.36, "B2GP-PLYP-D3(BJ)": 9.32, "CCSD(T)": 9.56}, {"member": "e⁻ + SnH2(CF3) → SnH(CF3)⁺ + H + 2 e⁻ (X = CF3, trifluoromethyl)", "ωB97M-V": 10.88, "PBE0-D3(BJ)": 10.72, "r²SCAN-D4": 10.79, "B2GP-PLYP-D3(BJ)": 10.79, "CCSD(T)": 10.97}, {"member": "e⁻ + SnH2(vinyl) → SnH(vinyl)⁺ (rearranged) + H + 2 e⁻ (X = vinyl, vinyl)", "note": "SnH(vinyl)⁺ has 1 stretched or broken Sn–H bond (2.91 Å), 1 new Sn–C contact at a bonding distance (2.46 Å) and 1 new C–H contact at a bonding distance (1.09 Å). So this value isn't comparable with an intact ion's.", "ωB97M-V": 8.52, "PBE0-D3(BJ)": 8.39, "r²SCAN-D4": 8.53, "B2GP-PLYP-D3(BJ)": 8.33, "CCSD(T)": 8.59}, {"member": "e⁻ + SnH2Ph → SnHPh⁺ + H + 2 e⁻ (X = Ph)", "ωB97M-V": 9.77, "PBE0-D3(BJ)": 9.64, "r²SCAN-D4": 9.71, "B2GP-PLYP-D3(BJ)": 9.61, "CCSD(T)": 9.83}, {"member": "e⁻ + SnH2(SiH3) → SnH(SiH3)⁺ (rearranged) + H + 2 e⁻ (X = SiH3, silyl)", "note": "SnH(SiH3)⁺ has 1 new Si–H contact at a bonding distance (1.52 Å). So this value isn't comparable with an intact ion's.", "ωB97M-V": 9.48, "PBE0-D3(BJ)": 9.5, "r²SCAN-D4": 9.64, "B2GP-PLYP-D3(BJ)": 9.35, "CCSD(T)": 9.53}, {"member": "e⁻ + SnH2F → SnHF⁺ + H + 2 e⁻ (X = F)", "ωB97M-V": 10.9, "PBE0-D3(BJ)": 10.81, "r²SCAN-D4": 10.87, "B2GP-PLYP-D3(BJ)": 10.77, "CCSD(T)": 10.93}, {"member": "e⁻ + SnH2Cl → SnHCl⁺ (rearranged) + H + 2 e⁻ (X = Cl)", "note": "SnHCl⁺ has 1 stretched or broken Sn–H bond (3.25 Å) and 1 new Cl–H contact at a bonding distance (1.29 Å). So this value isn't comparable with an intact ion's.", "ωB97M-V": 10.08, "PBE0-D3(BJ)": 10.07, "r²SCAN-D4": 10.29, "B2GP-PLYP-D3(BJ)": 9.94, "CCSD(T)": 10.11}, {"member": "e⁻ + SnH2Br → SnHBr⁺ + H + 2 e⁻ (X = Br)", "ωB97M-V": 10.54, "PBE0-D3(BJ)": 10.42, "r²SCAN-D4": 10.49, "B2GP-PLYP-D3(BJ)": 10.39, "CCSD(T)": 10.56}, {"member": "e⁻ + SnH2I → SnHI⁺ + H + 2 e⁻ (X = I)", "ωB97M-V": 10.33, "PBE0-D3(BJ)": 10.2, "r²SCAN-D4": 10.26, "B2GP-PLYP-D3(BJ)": 10.14, "CCSD(T)": 10.31}, {"member": "e⁻ + SnH2(NH2) → SnH(NH2)⁺ + H + 2 e⁻ (X = NH2, amido)", "ωB97M-V": 9.98, "PBE0-D3(BJ)": 9.91, "r²SCAN-D4": 9.99, "B2GP-PLYP-D3(BJ)": 9.85, "CCSD(T)": 10.0}, {"member": "e⁻ + SnH2(NMe2) → SnH(NMe2)⁺ + H + 2 e⁻ (X = NMe2, dimethylamido)", "ωB97M-V": 9.22, "PBE0-D3(BJ)": 9.11, "r²SCAN-D4": 9.2, "B2GP-PLYP-D3(BJ)": 9.12, "CCSD(T)": 9.28}, {"member": "e⁻ + SnH2(OMe) → SnH(OMe)⁺ + H + 2 e⁻ (X = OMe, methoxo)", "ωB97M-V": 10.08, "PBE0-D3(BJ)": 9.95, "r²SCAN-D4": 9.98, "B2GP-PLYP-D3(BJ)": 9.9, "CCSD(T)": 10.09}], "agreement": {"margin": 0.05, "all methods": {"on_each_member's_sign": {"agree": 16, "disagree": 0}, "on_each_pair's_order": {"agree": 106, "disagree": 4, "too_close_to_tell": 10}}, "PBE0-D3(BJ) against ωB97M-V": {"on_each_member's_sign": {"agree": 16, "disagree": 0}, "on_each_pair's_order": {"agree": 112, "disagree": 0, "too_close_to_tell": 8}, "mean_difference": -0.0888, "mean_absolute_difference_as_percent_of_the_mean_size": 1.0, "mean_absolute_difference_in_changes_between_members_as_percent_of_their_mean_size": 9.8}, "r²SCAN-D4 against ωB97M-V": {"on_each_member's_sign": {"agree": 16, "disagree": 0}, "on_each_pair's_order": {"agree": 108, "disagree": 3, "too_close_to_tell": 9}, "mean_difference": 0.0125, "mean_absolute_difference_as_percent_of_the_mean_size": 0.9, "mean_absolute_difference_in_changes_between_members_as_percent_of_their_mean_size": 17.0}, "B2GP-PLYP-D3(BJ) against ωB97M-V": {"on_each_member's_sign": {"agree": 16, "disagree": 0}, "on_each_pair's_order": {"agree": 115, "disagree": 0, "too_close_to_tell": 5}, "mean_difference": -0.143, "mean_absolute_difference_as_percent_of_the_mean_size": 1.5, "mean_absolute_difference_in_changes_between_members_as_percent_of_their_mean_size": 4.9}, "CCSD(T) against ωB97M-V": {"on_each_member's_sign": {"agree": 16, "disagree": 0}, "on_each_pair's_order": {"agree": 114, "disagree": 0, "too_close_to_tell": 6}, "mean_difference": 0.0481, "mean_absolute_difference_as_percent_of_the_mean_size": 0.5, "mean_absolute_difference_in_changes_between_members_as_percent_of_their_mean_size": 5.7}}}, {"quantity": "the threshold at 0 K of dissociative attachment, with the electron on what remains, in eV", "methods_and_checks": ["A threshold is the least energy that an electron has to bring for the parts at rest, with no barrier or resonance calculated, and a negative one means that the step gives out energy. Single points in PySCF, in a triple-zeta basis with diffuse functions (quadruple zeta for CCSD(T)), on ωB97X-D3(BJ) structures, with a shared spin–orbit shift and, unless the value is vertical, zero-point energy. A member may never have been made. Each ion has the lowest form that any start reached. Other isomers weren't searched for, and may lie lower. Thresholds of attachment aren't checked against measurements."], "members": [{"member": "e⁻ + SnH3 → SnH2⁻ + H (X = H)", "ωB97M-V": 0.9, "PBE0-D3(BJ)": 0.8, "r²SCAN-D4": 0.81, "B2GP-PLYP-D3(BJ)": 0.83, "CCSD(T)": 0.84}, {"member": "e⁻ + SnH2Me → SnHMe⁻ + H (X = Me)", "ωB97M-V": 1.1, "PBE0-D3(BJ)": 1.01, "r²SCAN-D4": 1.02, "B2GP-PLYP-D3(BJ)": 1.01, "CCSD(T)": 1.03}, {"member": "e⁻ + SnH2Et → SnHEt⁻ + H (X = Et)", "ωB97M-V": 1.07, "PBE0-D3(BJ)": 0.98, "r²SCAN-D4": 0.99, "B2GP-PLYP-D3(BJ)": 0.98, "CCSD(T)": 1.0}, {"member": "e⁻ + SnH2(iPr) → SnH(iPr)⁻ + H (X = iPr, isopropyl)", "ωB97M-V": 1.02, "PBE0-D3(BJ)": 0.93, "r²SCAN-D4": 0.93, "B2GP-PLYP-D3(BJ)": 0.92, "CCSD(T)": 0.94}, {"member": "e⁻ + SnH2(tBu) → SnH(tBu)⁻ + H (X = tBu, tert-butyl)", "ωB97M-V": 0.98, "PBE0-D3(BJ)": 0.9, "r²SCAN-D4": 0.9, "B2GP-PLYP-D3(BJ)": 0.88, "CCSD(T)": 0.9}, {"member": "e⁻ + SnH2(CF3) → SnH(CF3)⁻ + H (X = CF3, trifluoromethyl)", "ωB97M-V": 0.18, "PBE0-D3(BJ)": 0.14, "r²SCAN-D4": 0.14, "B2GP-PLYP-D3(BJ)": 0.08, "CCSD(T)": 0.11}, {"member": "e⁻ + SnH2(vinyl) → SnH(vinyl)⁻ + H (X = vinyl, vinyl)", "ωB97M-V": 0.87, "PBE0-D3(BJ)": 0.78, "r²SCAN-D4": 0.77, "B2GP-PLYP-D3(BJ)": 0.78, "CCSD(T)": 0.81}, {"member": "e⁻ + SnH2Ph → SnHPh⁻ + H (X = Ph)", "ωB97M-V": 0.73, "PBE0-D3(BJ)": 0.64, "r²SCAN-D4": 0.63, "B2GP-PLYP-D3(BJ)": 0.64, "CCSD(T)": 0.66}, {"member": "e⁻ + SnH2(SiH3) → SnH(SiH3)⁻ + H (X = SiH3, silyl)", "ωB97M-V": 0.59, "PBE0-D3(BJ)": 0.5, "r²SCAN-D4": 0.5, "B2GP-PLYP-D3(BJ)": 0.53, "CCSD(T)": 0.54}, {"member": "e⁻ + SnH2F → SnHF⁻ + H (X = F)", "ωB97M-V": 0.41, "PBE0-D3(BJ)": 0.33, "r²SCAN-D4": 0.37, "B2GP-PLYP-D3(BJ)": 0.31, "CCSD(T)": 0.36}, {"member": "e⁻ + SnH2Cl → SnHCl⁻ + H (X = Cl)", "ωB97M-V": 0.19, "PBE0-D3(BJ)": 0.13, "r²SCAN-D4": 0.16, "B2GP-PLYP-D3(BJ)": 0.09, "CCSD(T)": 0.14}, {"member": "e⁻ + SnH2Br → SnHBr⁻ + H (X = Br)", "ωB97M-V": 0.13, "PBE0-D3(BJ)": 0.07, "r²SCAN-D4": 0.1, "B2GP-PLYP-D3(BJ)": 0.03, "CCSD(T)": 0.07}, {"member": "e⁻ + SnH2I → SnHI⁻ + H (X = I)", "ωB97M-V": 0.04, "PBE0-D3(BJ)": -0.02, "r²SCAN-D4": 0.02, "B2GP-PLYP-D3(BJ)": -0.04, "CCSD(T)": 0.0}, {"member": "e⁻ + SnH2(NH2) → SnH(NH2)⁻ + H (X = NH2, amido)", "ωB97M-V": 1.0, "PBE0-D3(BJ)": 0.93, "r²SCAN-D4": 0.96, "B2GP-PLYP-D3(BJ)": 0.91, "CCSD(T)": 0.93}, {"member": "e⁻ + SnH2(NMe2) → SnH(NMe2)⁻ + H (X = NMe2, dimethylamido)", "ωB97M-V": 0.89, "PBE0-D3(BJ)": 0.84, "r²SCAN-D4": 0.89, "B2GP-PLYP-D3(BJ)": 0.82, "CCSD(T)": 0.83}, {"member": "e⁻ + SnH2(OMe) → SnH(OMe)⁻ + H (X = OMe, methoxo)", "ωB97M-V": 0.6, "PBE0-D3(BJ)": 0.53, "r²SCAN-D4": 0.56, "B2GP-PLYP-D3(BJ)": 0.52, "CCSD(T)": 0.55}], "agreement": {"margin": 0.05, "all methods": {"on_each_member's_sign": {"agree": 14, "disagree": 0, "too_close_to_tell": 2}, "on_each_pair's_order": {"agree": 105, "disagree": 0, "too_close_to_tell": 15}}, "PBE0-D3(BJ) against ωB97M-V": {"on_each_member's_sign": {"agree": 15, "disagree": 0, "too_close_to_tell": 1}, "on_each_pair's_order": {"agree": 108, "disagree": 0, "too_close_to_tell": 12}, "mean_difference": -0.0756, "mean_absolute_difference_as_percent_of_the_mean_size": 11.3, "mean_absolute_difference_in_changes_between_members_as_percent_of_their_mean_size": 4.7}, "r²SCAN-D4 against ωB97M-V": {"on_each_member's_sign": {"agree": 15, "disagree": 0, "too_close_to_tell": 1}, "on_each_pair's_order": {"agree": 106, "disagree": 0, "too_close_to_tell": 14}, "mean_difference": -0.0594, "mean_absolute_difference_as_percent_of_the_mean_size": 8.9, "mean_absolute_difference_in_changes_between_members_as_percent_of_their_mean_size": 8.7}, "B2GP-PLYP-D3(BJ) against ωB97M-V": {"on_each_member's_sign": {"agree": 14, "disagree": 0, "too_close_to_tell": 2}, "on_each_pair's_order": {"agree": 108, "disagree": 0, "too_close_to_tell": 12}, "mean_difference": -0.0881, "mean_absolute_difference_as_percent_of_the_mean_size": 13.2, "mean_absolute_difference_in_changes_between_members_as_percent_of_their_mean_size": 3.3}, "CCSD(T) against ωB97M-V": {"on_each_member's_sign": {"agree": 15, "disagree": 0, "too_close_to_tell": 1}, "on_each_pair's_order": {"agree": 109, "disagree": 0, "too_close_to_tell": 11}, "mean_difference": -0.0619, "mean_absolute_difference_as_percent_of_the_mean_size": 9.3, "mean_absolute_difference_in_changes_between_members_as_percent_of_their_mean_size": 3.1}}}]}